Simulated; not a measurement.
{"formula": "La2Ir2CuSi3", "space_group": "Amm2", "property": "Mössbauer parameters", "of": {"nucleus": "193Ir"}, "method": {"name": "r²SCAN", "program": "dft", "known_error": "These runs use's own PAW data, which differ from the ground state's."}, "notes": ["Spin–orbit coupling is left out, which can move the gradients at and beside Ir. In our tests it moved some heavy elements' by next to nothing, and Bi's in Bi₂Se₃ by over half."], "values": {"sites": {"Ir1": {"isomer_shift_mm_per_s": -0.06, "quadrupole_splitting_mm_per_s": -1.14, "Vzz_1e21_V_per_m2": -7.36, "asymmetry": 0.18, "Vzz_axis": "along c"}, "Ir2": {"isomer_shift_mm_per_s": -0.08, "quadrupole_splitting_mm_per_s": -1.16, "Vzz_1e21_V_per_m2": -7.47, "asymmetry": 0.22, "Vzz_axis": "along c"}}, "mean_isomer_shift_mm_per_s": -0.07}, "structure": {"cell": {"a": 4.13, "b": 4.176, "c": 17.437}, "sites": [["La", "2a", 0, 0, 0], ["La", "2b", 0.5, 0, 0.2078], ["Ir", "2a", 0, 0, 0.3531], ["Ir", "2b", 0.5, 0, 0.8538], ["Cu", "2a", 0, 0, 0.6382], ["Si", "2a", 0, 0, 0.7807], ["Si", "2b", 0.5, 0, 0.4254], ["Si", "2b", 0.5, 0, 0.5694]], "relaxed_in": "r²SCAN", "starting_structure": "a calculated one, made by putting other elements into a structure from the Materials Project or the Crystallography Open Database and relaxing it with the learned potential PET-OMat"}, "ground_state": {"method": "r²SCAN", "program": "dft", "energy_above_hull_meV_per_atom": 0, "magnetic_order": "none"}, "notes_on_the_results": {"notes": ["The parameters are for atoms at rest. Velocities are for the γ ray of 73 keV. The splitting has the sign of eQVzz, for the ground level's tabulated quadrupole moment Q of +751 mb (Stone, IAEA, INDC(NDS)-0833, 2021). A site's number counts its element's sites in the structure's order.", "By Löwdin's projections in the DFT code, Ir1's d orbitals hold 8.04 electrons, and dxy + dx²−y² − (dxz + dyz)/2 − dz² is −0.15, with z along the axis of Vzz; Ir2's d orbitals hold 8.05 electrons, and dxy + dx²−y² − (dxz + dyz)/2 − dz² is −0.18, with z along the axis of Vzz. These counts move charge from anions to cations, so they compare only between sites with like neighbours, and to about 0.03 electron. A positive imbalance makes Vzz more positive, but uneven p orbitals, which aren't counted, often outweigh it.", "The isomer shift is against Ir metal, from the density at the nucleus by a straight line that is fitted to the measured shifts of 7 sites. So few sites make the known error itself unsure, and five of them are complex ions, which we calculated in salts of our own choice."]}, "run_times": {"this_property": ["r²SCAN single point with electric field gradients (8 atoms, 2,700 k-points): 6.0 min on 4 vCPUs (Intel Xeon).", "r²SCAN single point with electric field gradients on a coarser k-mesh as a check (8 atoms, 1,200 k-points): 41 s on 4 vCPUs (Intel Xeon).", "r²SCAN single point (8 atoms, 576 k-points): 52 s on 4 vCPUs (AMD EPYC).", "Together these used 30 vCPU-minutes."]}}